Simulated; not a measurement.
{"formula": "NiP2Se6", "space_group": "C2", "property": "band gap under pressure", "method": {"name": "r²SCAN+rVV10, from cells of slightly less and more volume with the shape and atoms relaxed, at 0 K", "program": "dft", "known_error": "In our tests of r²SCAN on nine mostly stiff crystals without moments, the gap's dE/d ln V was on average 1.0 eV from the measured one and its dE/dP 7 meV per GPa, though a soft crystal's error per GPa can be many times that."}, "notes": ["Its molecules, chains or layers are only weakly bound to one another, so the modulus, and any slope per GPa, is rough."], "caution": "Some of these results are doubtful; see the notes after them.", "values": {"gap_slope_with_pressure_meV_per_GPa": -92.6, "gap_slope_with_log_volume_eV": 2.08, "least_direct_gap_slope_with_log_volume_eV": 0.75, "hydrostatic_bulk_modulus_GPa": 22.4}, "structure": {"cell": {"a": 6.084, "b": 10.543, "c": 6.838, "beta": 106.07}, "sites": [["Ni", "2a", 0, 0, 0], ["P", "4c", 0.0515, 0.667, 0.1648], ["Se", "4c", 0.2271, 0.8501, 0.245], ["Se", "4c", 0.224, 0.1511, 0.2422], ["Se", "4c", 0.2265, -0.001, 0.7591]], "relaxed_in": "r²SCAN+rVV10", "starting_structure": "a calculated one from the Alexandria database"}, "ground_state": {"method": "r²SCAN+rVV10", "program": "dft", "energy_above_hull_meV_per_atom": 45, "band_gap_eV": 0.28, "magnetic_order": "none"}, "notes_on_the_results": {"notes": ["With 1% less and more volume (steps of 0.01 in ln V), and the shape and atoms relaxed, the pressure changes by +0.24 and −0.21 GPa, which is a bulk modulus of 22.4 GPa. Each 1% of volume changes a by 0.18%, b by 0.18% and c by 0.59%, and the angles too.", "The r²SCAN+rVV10 gap changes by −20 meV when squeezed and by +21 meV when stretched, so dE/d ln V is 2.08 eV and dE/dP is −92.6 meV per GPa.", "The least direct gap changes by −7 meV when squeezed and by +8 meV when stretched, so its dE/d ln V is 0.75 eV and its dE/dP is −33.2 meV per GPa.", "A slope of under 1 eV in the volume is within the method's error, so even its sign is unsure.", "The remaining notes are on the crystal's structure and ground state.", "In r²SCAN+rVV10, a gap as narrow as this crystal's is often half the real one, or less."]}, "run_times": {"this_property": ["r²SCAN+rVV10 relaxation in a fixed cell, 7 runs (9 atoms, 180 k-points): from 11 s (1 step) to 28 s (6 steps) on 16 vCPUs (AMD EPYC), summing to 2.3 min.", "r²SCAN+rVV10 single point with band energies, 3 runs (9 atoms, 108 k-points, bands at 199 k-points): 17 to 19 s each on 16 vCPUs (AMD EPYC), summing to 54 s.", "Together these used 51 vCPU-minutes."]}}